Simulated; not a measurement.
{"formula": "Cs3NpF7", "space_group": "Cm", "property": "magnetic ground state among collinear orders", "method": {"name": "r²SCAN", "program": "dft", "known_error": "On compounds of Ce, Yb and the actinides in our tests, it told rightly whether a magnet has a net moment or is an antiferromagnet in 29 of 41, and gave moments to 30 of 43 that have no magnetic order."}, "notes": ["The moments are spins alone, and a site's is that within a sphere whose radius is about 0.4 of its atom's shortest bond.", "The values with spin–orbit coupling rest on a further run, with no atom moved and the spins started along c. All the others leave it out. A small change in an actinide's spin doesn't show that the coupling matters little.", "A partly filled 5f shell has several states in r²SCAN, and a calculation can end in one that is up to 0.1 eV per atom above the lowest, with another gap and another ranking of the magnetic orders.", "The moments on neptunium are the spins alone, without the orbital moment, which opposes the spin and is usually as large or larger. The real moments on neptunium, and their order, may be quite different, or they may vanish.", "The fillings of the 5f orbitals in these states weren't compared, so some of the difference between them may not be a coupling of the spins.", "r²SCAN puts the filled 5f levels of neptunium too high and the empty ones too low, so the real gap may be much wider than r²SCAN's, as it was by 1.5 to 2 eV in our tests of three dioxides.", "With spin–orbit coupling a gap in r²SCAN is usually too narrow, so it needn't be nearer the real one than the gap without."], "caution": "Some of these results are doubtful; see the notes after them.", "structure": {"cell": {"a": 9.469, "b": 8.97, "c": 7.663, "beta": 124.33}, "sites": [["Cs", "2a", 0, 0, 0], ["Cs", "4b", -0.0001, 0.2611, 0.5082], ["Np", "2a", 0.458, 0, 0.9774], ["F", "2a", 0.1627, 0, 0.769], ["F", "2a", 0.367, 0, 0.1904], ["F", "2a", 0.6271, 0, 0.863], ["F", "4b", 0.1261, 0.3292, 0.212], ["F", "4b", 0.3706, 0.2056, 0.7772]], "relaxed_in": "r²SCAN", "starting_structure": "a calculated one from the Alexandria database"}, "values": {"magnetic_order": "antiferromagnetic", "kind_of_order_is_decided_in_this_method": true, "net_moment_μB_per_formula_unit": 0.0, "site_moments_μB": {"Np": [2.6, -2.6]}, "with_spin_orbit": {"sizes_of_spin_moments_μB": {"Np": 2.47}}, "without_it_on_the_same_k_points": {"sizes_of_spin_moments_μB": {"Np": 2.6}}, "list_of_orders": [{"order": "the ground state's order (spins opposed in half of the Np–Np pairs at 6.52 Å and all at 7.66 Å)", "energy_meV_per_magnetic_atom": -138}, {"order": "spins opposed in half of the Np–Np pairs at 6.52 Å and none at 7.66 Å", "energy_meV_per_magnetic_atom": -138}, {"order": "spins opposed in none of the Np–Np pairs at 6.52 Å and all at 7.66 Å", "energy_meV_per_magnetic_atom": -0.1}, {"order": "spins opposed in all of the Np–Np pairs at 6.52 Å and all at 7.66 Å", "energy_meV_per_magnetic_atom": -0.1}, {"order": "parallel spins", "energy_meV_per_magnetic_atom": 0}]}, "ground_state": {"method": "r²SCAN", "program": "dft", "energy_above_hull_meV_per_atom": 0}, "notes_on_the_results": {"notes": ["By their coarse meshes of k-points, the list's energies can be several meV off.", "Spins are opposed in half of the Np–Np pairs at 6.52 Å and in all at 7.66 Å. The spins form alternating (1 1 −1) layers, 5.7 Å apart. With its spins parallel, the net moment is 3.00 μB per formula unit, which counts the spin outside the spheres too.", "This is the lowest state found from 13 collinear starts. The list's distances and energies, per Np, are from rougher runs with fewer k-points, on one structure close to the final one. With the two compared states relaxed and with the full k-points, this state lies 119 meV per Np below parallel spins. The list leaves out further states, from −0.1 up."]}}